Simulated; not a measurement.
{"material": "amorphous Si₆₃Al₁₆B₁₄Zr₇ oxide", "nominal_atomic_percent": {"Al": 5.61, "B": 4.91, "O": 64.91, "Si": 22.11, "Zr": 2.46}, "how_its_cells_were_made": "The learned potential PET-MAD-S 1.6 cooled 6 melts of about 99 atoms (starting temperature 4000 to 4500 K) at 110 to 120 K/ps, with its pressure corrected to DFT's, to 45% of their starting temperature, and then to 300 K in a few ps. VASP, in r²SCAN+rVV10 without spin, then relaxed each glass's atoms and volume at 0 K. Springs kept the hot anions from pairing. So fast a quench leaves more disorder than a real glass has, and the composition may really crystallise or unmix.", "cell": "Number 3 of 6. One cell's values scatter about the glass's.", "atoms_in_the_cell": {"Al": 6, "B": 6, "O": 66, "Si": 22, "Zr": 2}, "structure": {"method": "A learned potential's quench, last relaxed in r²SCAN+rVV10 by our DFT code.", "cubic_cell_side_angstrom": 11.511, "positions_angstrom": {"Al": [[6.18, 7.84, 5.28], [4.51, 2.45, 4.03], [10.44, 2.21, 11.46], [10.93, 10.85, 1.43], [8.47, 3.2, 2.15], [8.98, 6.55, 9.45]], "B": [[11.17, 0.67, 4.0], [7.69, 3.11, 6.65], [11.45, 5.0, 8.88], [2.12, 4.84, 5.56], [0.46, 0.14, 10.38], [4.56, 4.52, 2.26]], "O": [[8.68, 4.92, 2.82], [10.68, 3.99, 8.48], [9.58, 7.36, 2.45], [5.3, 3.95, 3.35], [0.14, 3.44, 11.23], [9.35, 2.39, 10.13], [3.77, 5.57, 2.52], [7.52, 9.0, 2.3], [9.83, 2.51, 1.5], [1.96, 10.83, 7.94], [4.68, 4.01, 1.02], [9.32, 9.3, 4.21], [2.84, 4.52, 6.68], [10.81, 6.35, 8.95], [8.5, 4.93, 9.51], [5.82, 1.15, 3.85], [6.97, 9.84, 11.4], [7.1, 1.99, 6.09], [3.04, 2.14, 3.23], [8.35, 2.92, 7.8], [7.23, 0.02, 1.86], [0.58, 1.67, 4.17], [0.5, 8.24, 4.23], [10.94, 5.77, 4.01], [7.91, 2.64, 3.73], [3.81, 7.34, 0.4], [9.21, 7.79, 7.98], [9.09, 10.1, 6.66], [2.9, 3.21, 10.33], [10.67, 0.03, 5.15], [7.63, 4.32, 6.01], [8.07, 0.02, 4.64], [8.28, 7.67, 10.52], [10.7, 0.29, 2.82], [7.74, 9.71, 8.89], [1.24, 5.0, 9.14], [0.22, 8.79, 8.09], [7.59, 7.25, 4.2], [3.62, 5.63, 9.72], [5.62, 6.18, 5.22], [4.79, 10.61, 2.58], [2.3, 1.96, 7.33], [4.36, 2.59, 5.7], [7.14, 3.18, 1.05], [7.01, 8.36, 6.7], [9.4, 10.25, 0.9], [1.75, 6.14, 5.34], [1.84, 5.2, 0.22], [0.68, 10.31, 10.19], [5.19, 9.2, 4.84], [2.53, 8.61, 9.3], [4.48, 3.13, 8.22], [1.74, 3.87, 4.7], [5.82, 8.14, 9.71], [11.28, 0.53, 0.01], [5.47, 2.47, 10.55], [4.55, 7.98, 2.72], [1.09, 3.53, 2.22], [2.69, 9.57, 3.68], [10.95, 5.4, 1.38], [0.63, 9.71, 1.93], [5.1, 1.47, 1.4], [11.02, 6.94, 6.3], [1.97, 7.45, 2.29], [3.57, 0.93, 9.35], [0.91, 1.08, 9.5]], "Si": [[7.86, 10.16, 1.2], [9.18, 3.53, 9.04], [3.49, 3.04, 6.94], [8.53, 8.24, 3.29], [0.33, 6.78, 4.9], [1.59, 2.76, 3.54], [9.33, 10.63, 5.14], [7.21, 8.83, 10.17], [4.15, 2.43, 9.64], [1.4, 8.82, 2.99], [7.33, 1.44, 4.6], [5.69, 2.78, 0.61], [2.39, 4.73, 10.27], [0.61, 4.36, 0.93], [4.3, 9.37, 3.52], [3.49, 7.05, 1.94], [2.18, 0.84, 8.48], [10.05, 5.83, 2.64], [5.74, 0.34, 2.35], [10.83, 7.54, 7.75], [1.39, 9.62, 8.87], [8.17, 9.07, 7.48]], "Zr": [[4.0, 7.51, 10.03], [6.93, 5.1, 4.37]]}}, "density": {"method": "The volume that VASP's r²SCAN+rVV10 gave after the learned potential's quench.", "known_error": "It was 4% from the measured density (root mean square) in 45 oxide glasses and dense films.", "g_per_cm3": 2.27}, "thermal_conductivity": {"method": "Calculated by the harmonic theory of Allen and Feldman, in r²SCAN+rVV10 without spin, by our plane-wave PAW DFT code. That relaxed the cell's atoms again at its volume, to 0.003 eV/Å, and found its force constants by perturbation theory, at 500 eV and Γ. They were interpolated to 4×4×4 wavevectors, with the long-ranged forces of the Born charges. A mode's diffusivity sums its couplings to the others by the heat flux, and we gave that sum's delta function a Gaussian's standard deviation of 1.5 meV, which is four spacings of the lower half of the modes. The modes have Bose–Einstein statistics, and the structure is frozen at every temperature. Anharmonicity, the long free paths of sound waves, any electrons' heat and a film's interfaces are left out.", "known_error": "It usually reads low, and it failed its check on films. For about 55 bulk oxide glasses at room temperature, it gave a median 0.8 of the measured value, and 0.65 to 1.1 for eight in ten. About a quarter of those were measured as diffusivities, which we multiplied by our own heat capacities. For 19 oxide and nitride films the median was 0.8 too, but that range was 0.5 to 1.6, and it predicted the changes between one laboratory's films no better than assuming none. In–Zn and In–Ga–Zn oxides read 0.45 to 0.75, and no oxide of Hf or Zr could be checked. Other temperatures are nearly unchecked, and the cold values can be much lower still, as Si₃N₄'s was at 100 K.", "at_300_k_w_per_m_k": 0.778, "along_x_y_and_z_at_300_k_w_per_m_k": [0.729, 0.797, 0.808], "by_temperature_w_per_m_k": {"100 K": 0.41, "150 K": 0.555, "200 K": 0.653, "250 K": 0.724, "300 K": 0.778, "400 K": 0.852, "500 K": 0.899, "600 K": 0.93}}, "dielectric_response": {"method": "Perturbation theory in r²SCAN+rVV10 by our DFT code, on a shifted 2×2×2 mesh, with the ions' part from the harmonic modes at Γ. One soft mode can dominate that part in a cell.", "known_error": "These weren't themselves checked against measurements. In 356 oxide cells both constants were a median 2% above those of a method in VASP, whose static constant erred by about 25% against measured oxides. That one was 1.6 to 1.8 times too high for five of nine films with much La or Zr, and only 0.4 to 0.6 of the four highest measured constants, those of Nb₂O₅, SrTa₂O₆, LaLuO₃ and a bismuth borate.", "electronic_dielectric_constant": 2.22, "static_dielectric_constant": 4.3, "mean_born_charges_e": {"Al": 2.6, "B": 2.21, "O": -1.63, "Si": 3.23, "Zr": 3.92}}, "run_times": ["r²SCAN+rVV10 relaxation, perturbation theory with a field and Allen–Feldman sums in our DFT code (102 atoms): 484 s on 16 vCPUs (AMD EPYC)."]}